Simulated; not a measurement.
{"formula": "Cs2RbMoBr6", "space_group": "Fm-3m", "property": "refractive index and optical absorption", "method": {"name": "r²SCAN+U+rVV10 by independent particles, moved to HSE06's gap, without excitons, local fields, phonons or spin–orbit coupling", "program": "dft", "known_error": "We have no test on magnets, and in our tests on 54 other crystals with direct gaps over 1.2 eV, it missed the refractive index measured below the gap by 3% on average."}, "notes": ["In a magnet one shift for all transitions is crude, and those within an ion's own shell, which colour many such crystals, are missing.", "The onsets share the error of HSE06's gap. In our one test on a magnet of a 4d or 5d metal HSE06's gap was about 2 eV wider than the measured one, and in 44 magnetic insulators of 3d metals it missed by 0.7 eV on average.", "The remaining notes are on the crystal's structure and ground state.", "r²SCAN+U+rVV10 can choose the wrong magnetic order, or give one to a crystal that really has none."], "caution": "Some of these results are doubtful; see the notes after them.", "values": {"refractive_index_at_long_wavelengths": 1.81, "electronic_permittivity": 3.26, "refractive_index_at_589_nm": 1.86, "abbe_number": 22, "onset_of_direct_absorption_at_1_per_μm_eV": 4.33, "onset_above_band_gap_eV": 0.81, "onset_of_direct_absorption_at_10_per_μm_eV": 4.5, "direct_absorption_at_589_nm_per_μm": 0, "efficiency_of_an_ideal_solar_cell_0.5_μm_thick_by_direct_absorption_percent": 0.1}, "structure": {"cell": {"a": 11.518}, "sites": [["Cs", "8c", 0.25, 0.25, 0.25], ["Rb", "4a", 0, 0, 0], ["Mo", "4b", 0.5, 0.5, 0.5], ["Br", "24e", 0.2736, 0, 0]], "relaxed_in": "r²SCAN+U+rVV10 (U = 2.7 eV on Mo)", "starting_structure": "a calculated one from the Alexandria database"}, "ground_state": {"method": "r²SCAN+U+rVV10", "program": "dft", "energy_above_hull_meV_per_atom": 35, "magnetic_order": "antiferromagnetic"}, "notes_on_the_results": {"notes": ["Every transition is moved up by 0.15 eV, which makes the least direct gap 3.53 eV, as in HSE06. That is also its band gap, to within 0.02 eV.", "The transition across r²SCAN+U+rVV10's least direct gap is forbidden or nearly so: its Kane energy 2|p|²/m is under 0.01 eV. The first transition at that point whose mean Kane energy is 1 eV or more lies 0.81 eV higher.", "Direct absorption that is under 1 per μm, but can still matter in a thick piece, begins at the least direct gap of 3.53 eV.", "The polarisations' onsets lie close together: their spread, from where one reaches 1 per μm to where all do, is 0.02 eV.", "Up to 11 eV, the mean ε₂, smoothed by 0.1 eV, has peaks of 2.3 at 4.7 eV, 3.4 at 5.9 eV, 4.6 at 7.1 eV and 3.2 at 9.8 eV.", "The order of its spins splits polarisations that the given structure makes alike, so the spread of the onsets is unsure, and the birefringence may owe something to that order.", "The remaining notes are on the crystal's structure and ground state.", "The spins lie 8.1 Å or more apart and hardly couple, so they would be paramagnetic at all but the lowest temperatures.", "The gap in r²SCAN+U+rVV10 may be too narrow, but a U on Mo or W can also open a gap in a crystal that is really a metal."]}, "run_times": {"this_property": ["HSE06 single point with band energies (20 atoms, 8 k-points, bands at 3 k-points, spin-polarised): 40 s on 16 vCPUs (Intel Xeon).", "PBEsol+U single point (20 atoms, 4 k-points, spin-polarised): 14 s on 4 vCPUs (Intel Xeon).", "HSE06 single point (20 atoms, 8 k-points, spin-polarised): 11 s on 16 vCPUs (AMD EPYC).", "r²SCAN+U+rVV10 single point with independent-particle optics (20 atoms, 64 k-points, 221 bands, k·p interpolation between the k-points, spin-polarised): 2.8 min on 16 vCPUs (Intel Xeon).", "r²SCAN+U+rVV10 single point with independent-particle optics (20 atoms, 64 k-points, 1 k-point for the optics, 61 empty bands, spin-polarised): 48 s on 16 vCPUs (Intel Xeon).", "Together these used 72 vCPU-minutes."]}}